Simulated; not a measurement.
{"formula": "Rb2FePu3O12", "space_group": "C2/m", "property": "magnetic ordering temperature, exchange couplings and magnons", "method": {"name": "r²SCAN+U (U = 2.5 eV on Fe and 1 eV on Pu) fit to collinear orders' energies, with a classical Monte Carlo", "program": "The DFT code and UppASD 6.0.2", "known_error": "On oxides and fluorides with a U it was mostly too low, and came within a quarter of the measured ordering temperature for 7 of 9 in our first test but only 1 of 11 in a second, where it gave 0.1 to 2 times the measured one, and it was far too high for a ferromagnetic iodide."}, "notes": ["The Curie–Weiss temperature is much rougher than an ordering temperature, and can have the wrong sign where couplings compete.", "With a U the couplings and magnons may still be too strong. Classical spins order too low, which can hide that in the temperature.", "An element's sites are numbered as they come in the structure.", "The remaining notes are on the crystal's structure and ground state.", "In our tests on oxides, the gap in r²SCAN with a U missed measured ones by 0.5 eV on average, and was about as often too wide as too narrow.", "With spin–orbit coupling a gap in r²SCAN+U is usually too narrow, so it needn't be nearer the real one than the gap without.", "r²SCAN+U can choose the wrong magnetic order, or give one to a crystal that really has none.", "With a U, an order of the d orbitals can distort a crystal far more than it really does."], "caution": "The crystal's structure or ground state is in some doubt; see the notes after the results.", "structure": {"cell": {"a": 12.564, "b": 7.868, "c": 7.3, "beta": 120.85}, "sites": [["Rb", "4i", 0.3772, 0, 0.6576], ["Fe", "2a", 0, 0, 0], ["Pu", "2c", 0, 0, 0.5], ["Pu", "4e", 0.25, 0.25, 0], ["O", "4i", 0.0643, 0, 0.318], ["O", "4i", 0.3202, 0, 0.0454], ["O", "8j", 0.12, 0.1806, 0.0529], ["O", "8j", 0.1421, 0.2066, 0.6957]], "relaxed_in": "r²SCAN+U (U = 2.5 eV on Fe and 1 eV on Pu)", "starting_structure": "a calculated one from the Alexandria database"}, "values": {"curie_temperature_K": null}, "ground_state": {"method": "r²SCAN+U", "program": "dft", "energy_above_hull_meV_per_atom": 101, "magnetic_order": "ferromagnetic"}, "notes_on_the_results": {"notes": ["Because of the f moments of Pu, none of the figures below is given as a value.", "The couplings are from the energies of collinear orders, with the relaxed crystal held. 14 runs were made, in cells of up to 36 atoms, of which 3 are left out, for moments that changed their sizes or directions. The k-meshes have 18 to 36 points.", "They are fitted to E = −Σ J e·e over pairs of unit vectors, so a positive J favours parallel spins. There are 7 couplings, out to 6.6 Å, which take in those of longer bonds. They have as many terms as there are energies, so nothing tests the fit. The spins are Fe 4.2, Pu1 2.8 and Pu2 1.5 μB, as their shares of the net moment when all are parallel. Spin–orbit coupling is left out, and the functional describes the f moments of Pu badly, so what follows may be far from the truth.", "The chief couplings in meV, each with the first atom's number of such neighbours: Fe–Pu1 +7.9 (2 at 3.65 Å); Fe–Pu2 +32.5 (4 at 3.71 Å), +0.7 (4 at 6.60 Å); Pu1–Pu2 +11.8 (4 at 3.91 Å), +5.0 (4 at 6.23 Å); Pu2–Pu2 +1.6 (2 at 3.93 Å), −6.0 (2 at 6.28 Å).", "All of one atom's couplings add up to: Fe +149, Pu1 +83.1, Pu2 +91.2 meV.", "In the model this order is stable against every small turn, so no spiral, canting or other order lies lower.", "In a classical Monte Carlo (UppASD) it orders at 256 K, against 419 K in mean field. The Curie–Weiss temperature is +328 K for these classical spins.", "Magnons, by UppASD's linear spin-wave theory without anisotropy: their band is 194 meV wide, and the stiffness D of ħω = Dq² is 204 meV Å², the geometric mean of three principal values that run from 160 to 310. That is an exchange stiffness A of 2.6 pJ/m.", "With the same couplings, quantum spins that all had one S would have mean-field and Curie–Weiss temperatures (S + 1)/S times as large as these classical ones. But the model's moments differ in size, and if the real spins do too, no such factor holds.", "The remaining notes are on the crystal's structure and ground state.", "The crystal's relaxation began in space group R-3m with 18 atoms in the primitive cell, and didn't keep that symmetry.", "The ground state's moments on plutonium are the spins alone, without the orbital moments that spin–orbit coupling brings. The real moments on plutonium, and their order, may be quite different, or they may vanish."]}, "run_times": {"this_property": ["r²SCAN+U single point, 4 runs (18 atoms, 36 k-points, spin-polarised): 94 s to 2.0 min each on 4 vCPUs (Intel Xeon), summing to 7.1 min.", "r²SCAN+U single point, 10 runs (spin-polarised): from 60 s (36 atoms, 18 k-points) to 2.2 min (18 atoms, 36 k-points) on 16 vCPUs (Intel Xeon), summing to 16 min.", "UppASD, classical Heisenberg Monte Carlo temperature scan with the model's ground state and spin waves (4 spins and 22 couplings per cell, supercells of some thousands of spins): 22 s on 16 vCPUs (AMD EPYC).", "Together these used 4.7 vCPU-hours."]}}